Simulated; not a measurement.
{"material": "amorphous Al₀.₈Nb₀.₂O₁.₇ on Si", "family": "amorphous insulators on silicon, germanium and other cubic channels", "design": {"channel": "Si", "host": "Al", "guest": "Nb", "share": 0.2, "nitrogen": 0}, "what": "one periodic stack of amorphous Al₀.₈Nb₀.₂O₁.₇ and Si(001), with two interfaces", "formula": "Al40Nb10O101Si88", "method": "A stack is periodic, with two abrupt interfaces on Si(001), and has no native oxide, interlayer, hydrogen or fixed charge. The insulator has just enough extra anions to take the electrons of the faces' cut bonds. The insulator was melted and quenched between the faces by the learned potential PET-MAD, with every mass set to 25 u, under restraints that keep the channel whole, its back bonds free of anions, the anions apart and the film unpolarised. Then r²SCAN relaxed it for up to about eight steps at one k-point, with the channel's inner planes held, and lined up the two sides by the potentials at their atoms. The insulator's edges are medians over 6 cells of the glass alone, which PET-MAD quenched and r²SCAN relaxed. They are from PBE0 with 1/ε∞ of exact exchange, in one snapshot of PET-MAD's zero-point and 300 K vibrations. The channel's edges are HSE06's at r²SCAN's lattice, with the valence edge raised as spin–orbit coupling raises r²SCAN's. The code is our DFT code, but for the channel's lattice and spin–orbit shift and the glass's ε∞, which are VASP's.", "check_against_measurements": {"summary": "This method failed its check, against internal photoemission from one group on 12 channels and photoemission from seven groups on silicon. Between channels, a change in the insulator's conduction edge over the channel's valence edge was 0.68 eV off (root mean square), where 0.5 was allowed and predicting no change gives 0.70. A change of insulator was 0.69 eV off for electrons, against 0.64, and 0.87 for holes, against 0.92. Without silica, both were about twice as far off as predicting no change. Against internal photoemission, the conduction edges of insulators other than silica lay 0.5 eV too low on silicon, on average, and 0.5 eV too high on germanium. Barriers for holes were 0.7 eV too high on average, and Al₂O₃'s and HfO₂'s on silicon 0.9 to 2.3 eV too high. Nine of the alloy channels weren't compared, SiGe among them. The channel's gap, which the barrier for electrons subtracts, is unchecked, as are the density, the permittivity and the bonds.", "properties": {}}, "caveats": ["The potential feels no long-range field, and it sets where the ions near the interface end up, and so the interface's dipole. Melting eight pairs again in r²SCAN moved their mean barriers by up to 0.7 eV, and the standard errors leave that out.", "A stack has a gap if r²SCAN gives it over 0.3 eV at its one k-point. The others are averaged in, and the mean is unsound if they are the majority.", "By our own rule, a cell is partly crystallised if its cations' strongest Bragg peak is over half a perfect crystal's. Glassy ones have 0.15 to 0.4 of it, and some lie between.", "The hybrid's gaps of these glasses can miss those of real films by about 2 eV either way. Silica's is 9.9 eV against a measured 8.9 (Afanas'ev and Stesmans, 2000)."], "why_null": "On silicon, melts by this potential put the conduction edges of Al₂O₃, AlN and ZrO₂ 0.9 to 1.7 eV below those from internal photoemission, so such melts' barriers are left null where the cations are mostly Al or mostly Zr.", "against_photoemission": "This very pair wasn't compared. In the check's Al₂O₃ on Si, the insulator's conduction edge over the channel's valence edge is 1.37 eV below the median of 4 series of measurements (whose values span 0.6 eV), and the barrier for holes is 1.87 eV above the median of 6 series of measurements (whose values span 1.0 eV). This design may miss by another amount.", "this_stack": {"electron_barrier_ev": null, "hole_barrier_ev": null, "r2scan_gap_at_one_k_point_ev": 0.079}, "mean_of_all_stacks": {"electron_barrier_ev": null, "hole_barrier_ev": null, "percent_with_a_gap": 10.0}, "partly_crystallised": false, "strongest_bragg_peak_of_the_cations": 0.189, "mean_atom_of_the_channel_faces": {"bonds_to_insulator_anions": 2.062, "bonds_to_insulator_cations": 0.062, "bonds_along_the_face": 0.0, "share_with_under_four_bonds": 0.0}, "largest_force_left_ev_angstrom": 0.074, "quench_ps": 14.4, "structure_from_learned_potential": {"lattice_angstrom": [[10.88, 0.0, 0.0], [0.0, 10.88, 0.0], [0.0, 0.0, 32.571]], "sites_fractional": [["Si", 0.9813, 0.9864, 0.4214], ["Si", 0.2765, 0.2729, 0.4191], ["Si", 0.9817, 0.4984, 0.4184], ["Si", 0.2607, 0.7768, 0.4189], ["Si", 0.4752, 0.9784, 0.4166], ["Si", 0.7822, 0.2773, 0.4247], ["Si", 0.4793, 0.4803, 0.4155], ["Si", 0.7707, 0.7844, 0.4175], ["Si", 0.1267, 0.3805, 0.379], ["Si", 0.3755, 0.1284, 0.3762], ["Si", 0.1219, 0.8827, 0.3768], ["Si", 0.37, 0.6293, 0.3773], ["Si", 0.6296, 0.3704, 0.379], ["Si", 0.8771, 0.1308, 0.3794], ["Si", 0.6249, 0.881, 0.3754], ["Si", 0.8741, 0.6359, 0.3766], ["Si", 0.003, 0.2519, 0.336], ["Si", 0.2491, 0.0033, 0.3346], ["Si", 0.003, 0.7535, 0.3343], ["Si", 0.2487, 0.5023, 0.3348], ["Si", 0.5046, 0.25, 0.3349], ["Si", 0.7522, 0.0075, 0.3352], ["Si", 0.5009, 0.7495, 0.3348], ["Si", 0.7495, 0.5019, 0.3359], ["Si", 0.125, 0.125, 0.2923], ["Si", 0.375, 0.375, 0.2923], ["Si", 0.125, 0.625, 0.2923], ["Si", 0.375, 0.875, 0.2923], ["Si", 0.625, 0.125, 0.2923], ["Si", 0.875, 0.375, 0.2923], ["Si", 0.625, 0.625, 0.2923], ["Si", 0.875, 0.875, 0.2923], ["Si", 0.0, 0.0, 0.2505], ["Si", 0.25, 0.25, 0.2505], ["Si", 0.0, 0.5, 0.2505], ["Si", 0.25, 0.75, 0.2505], ["Si", 0.5, 0.0, 0.2505], ["Si", 0.75, 0.25, 0.2505], ["Si", 0.5, 0.5, 0.2505], ["Si", 0.75, 0.75, 0.2505], ["Si", 0.125, 0.375, 0.2088], ["Si", 0.375, 0.125, 0.2088], ["Si", 0.125, 0.875, 0.2088], ["Si", 0.375, 0.625, 0.2088], ["Si", 0.625, 0.375, 0.2088], ["Si", 0.875, 0.125, 0.2088], ["Si", 0.625, 0.875, 0.2088], ["Si", 0.875, 0.625, 0.2088], ["Si", 0.0, 0.25, 0.167], ["Si", 0.25, 0.0, 0.167], ["Si", 0.0, 0.75, 0.167], ["Si", 0.25, 0.5, 0.167], ["Si", 0.5, 0.25, 0.167], ["Si", 0.75, 0.0, 0.167], ["Si", 0.5, 0.75, 0.167], ["Si", 0.75, 0.5, 0.167], ["Si", 0.125, 0.125, 0.1253], ["Si", 0.375, 0.375, 0.1253], ["Si", 0.125, 0.625, 0.1253], ["Si", 0.375, 0.875, 0.1253], ["Si", 0.625, 0.125, 0.1253], ["Si", 0.875, 0.375, 0.1253], ["Si", 0.625, 0.625, 0.1253], ["Si", 0.875, 0.875, 0.1253], ["Si", 0.0036, 0.9954, 0.0833], ["Si", 0.2506, 0.2479, 0.0849], ["Si", 0.0026, 0.5015, 0.0845], ["Si", 0.2464, 0.7526, 0.0799], ["Si", 0.4937, 0.005, 0.0828], ["Si", 0.7481, 0.2496, 0.0834], ["Si", 0.5001, 0.5065, 0.0823], ["Si", 0.749, 0.7477, 0.0837], ["Si", 0.1315, 0.3768, 0.0443], ["Si", 0.3538, 0.1175, 0.0395], ["Si", 0.1251, 0.8834, 0.0363], ["Si", 0.3794, 0.6302, 0.0375], ["Si", 0.6293, 0.3817, 0.0413], ["Si", 0.8754, 0.1214, 0.0436], ["Si", 0.6255, 0.8809, 0.0444], ["Si", 0.8766, 0.6205, 0.0425], ["Si", 0.9976, 0.2548, 0.0062], ["Si", 0.2031, 0.0637, 0.9794], ["Si", 0.9756, 0.7649, 0.9993], ["Si", 0.2747, 0.4727, 0.9997], ["Si", 0.483, 0.2619, 0.0081], ["Si", 0.7734, 0.9765, 0.0016], ["Si", 0.5022, 0.7737, 0.9989], ["Si", 0.7918, 0.4642, 0.9986], ["O", 0.4271, 0.7413, 0.5889], ["O", 0.7647, 0.5291, 0.9523], ["O", 0.96, 0.8271, 0.8299], ["Al", 0.2764, 0.4683, 0.812], ["Al", 0.4547, 0.2124, 0.7858], ["O", 0.0908, 0.1682, 0.9766], ["Al", 0.1091, 0.5318, 0.7393], ["O", 0.825, 0.3524, 0.8228], ["O", 0.3192, 0.9517, 0.6226], ["O", 0.5522, 0.2565, 0.6069], ["Al", 0.5984, 0.7696, 0.7775], ["Nb", 0.3664, 0.6998, 0.7113], ["Al", 0.7179, 0.993, 0.6015], ["O", 0.8815, 0.1769, 0.5571], ["O", 0.3686, 0.3028, 0.6689], ["O", 0.8421, 0.3558, 0.668], ["Al", 0.7445, 0.2071, 0.8284], ["O", 0.1229, 0.4615, 0.8349], ["O", 0.3595, 0.5992, 0.8375], ["O", 0.8704, 0.8691, 0.9887], ["O", 0.5343, 0.6655, 0.7404], ["O", 0.1499, 0.1386, 0.5417], ["O", 0.7549, 0.8142, 0.7813], ["O", 0.5333, 0.0297, 0.4604], ["Nb", 0.1498, 0.4962, 0.9021], ["O", 0.8353, 0.614, 0.5969], ["O", 0.4773, 0.1887, 0.5265], ["O", 0.2184, 0.8278, 0.819], ["O", 0.6067, 0.3364, 0.6848], ["O", 0.8728, 0.3981, 0.4273], ["O", 0.4883, 0.2595, 0.9024], ["O", 0.6013, 0.6949, 0.973], ["O", 0.4529, 0.8138, 0.6778], ["O", 0.0242, 0.5484, 0.4648], ["O", 0.5832, 0.2336, 0.8219], ["O", 0.8609, 0.5796, 0.8227], ["Al", 0.1104, 0.6832, 0.503], ["O", 0.5959, 0.4621, 0.8549], ["Al", 0.8275, 0.5217, 0.643], ["O", 0.2554, 0.3581, 0.9], ["O", 0.6402, 0.0084, 0.5538], ["O", 0.1537, 0.4125, 0.699], ["O", 0.7184, 0.0093, 0.7066], ["O", 0.4012, 0.4023, 0.5727], ["O", 0.3727, 0.8747, 0.4303], ["O", 0.3025, 0.1701, 0.6076], ["O", 0.9584, 0.9681, 0.6739], ["Al", 0.6638, 0.6516, 0.9276], ["Al", 0.4926, 0.2272, 0.7046], ["O", 0.4241, 0.5244, 0.6966], ["Al", 0.5658, 0.952, 0.6897], ["O", 0.6803, 0.3582, 0.5372], ["O", 0.3772, 0.074, 0.7938], ["O", 0.463, 0.0795, 0.681], ["O", 0.7271, 0.0282, 0.9566], ["Al", 0.0635, 0.0475, 0.7089], ["Al", 0.3156, 0.4024, 0.7115], ["O", 0.064, 0.9629, 0.7541], ["Al", 0.395, 0.2977, 0.6165], ["O", 0.0378, 0.7561, 0.6199], ["O", 0.6668, 0.4583, 0.7637], ["O", 0.3786, 0.3456, 0.8215], ["Al", 0.1128, 0.6287, 0.6439], ["Al", 0.1075, 0.1623, 0.4891], ["O", 0.8896, 0.4375, 0.535], ["O", 0.5418, 0.5424, 0.4562], ["Al", 0.4047, 0.9261, 0.7817], ["Al", 0.025, 0.1598, 0.5779], ["O", 0.6913, 0.866, 0.8609], ["O", 0.7259, 0.4287, 0.6113], ["O", 0.2053, 0.5173, 0.9582], ["Al", 0.9174, 0.7384, 0.5782], ["Nb", 0.7994, 0.7611, 0.8347], ["Al", 0.6908, 0.2907, 0.6371], ["Al", 0.0215, 0.4403, 0.5057], ["O", 0.9962, 0.4419, 0.7604], ["O", 0.1594, 0.5057, 0.5266], ["O", 0.0693, 0.6839, 0.7571], ["O", 0.3238, 0.8158, 0.7497], ["O", 0.3789, 0.3785, 0.4311], ["Al", 0.5044, 0.329, 0.855], ["O", 0.8952, 0.3553, 0.9868], ["O", 0.352, 0.9634, 0.542], ["Al", 0.9646, 0.4511, 0.8123], ["Al", 0.5273, 0.8561, 0.872], ["O", 0.7958, 0.6792, 0.8962], ["O", 0.7629, 0.2322, 0.4711], ["O", 0.5055, 0.8252, 0.5085], ["Al", 0.3754, 0.7907, 0.5406], ["Nb", 0.0099, 0.3307, 0.6725], ["O", 0.2334, 0.2095, 0.4609], ["O", 0.2089, 0.6636, 0.6878], ["Al", 0.8376, 0.0795, 0.68], ["O", 0.5655, 0.1992, 0.972], ["O", 0.9906, 0.5256, 0.6579], ["Nb", 0.2938, 0.5543, 0.5595], ["O", 0.774, 0.0856, 0.7962], ["Al", 0.8993, 0.5966, 0.9268], ["O", 0.5987, 0.9252, 0.6336], ["Al", 0.3159, 0.0841, 0.6557], ["Nb", 0.5814, 0.666, 0.4948], ["Al", 0.2802, 0.7377, 0.8585], ["O", 0.5153, 0.9963, 0.9036], ["O", 0.3163, 0.1197, 0.9455], ["O", 0.5523, 0.9179, 0.7486], ["O", 0.0056, 0.2865, 0.4938], ["O", 0.3752, 0.3553, 0.9801], ["Nb", 0.6055, 0.5027, 0.714], ["O", 0.8531, 0.8921, 0.5974], ["Nb", 0.5095, 0.0254, 0.5178], ["Al", 0.2445, 0.0425, 0.5777], ["O", 0.2271, 0.7247, 0.5416], ["Al", 0.4485, 0.8543, 0.624], ["O", 0.7597, 0.1291, 0.6348], ["O", 0.1979, 0.0941, 0.6896], ["O", 0.678, 0.6111, 0.5353], ["O", 0.1724, 0.6578, 0.8869], ["Al", 0.6735, 0.0431, 0.7588], ["O", 0.0866, 0.0193, 0.6003], ["O", 0.9826, 0.4744, 0.9063], ["O", 0.2633, 0.5108, 0.7587], ["O", 0.4878, 0.8295, 0.8172], ["O", 0.5454, 0.6927, 0.892], ["O", 0.9798, 0.7219, 0.5304], ["O", 0.0392, 0.0401, 0.4629], ["O", 0.7231, 0.5753, 0.6826], ["O", 0.1964, 0.9403, 0.9512], ["Al", 0.3505, 0.9421, 0.9313], ["O", 0.6995, 0.7366, 0.4588], ["O", 0.4207, 0.6116, 0.523], ["O", 0.6386, 0.6461, 0.8147], ["O", 0.4294, 0.873, 0.9719], ["Al", 0.7216, 0.4875, 0.8153], ["O", 0.8768, 0.8813, 0.4324], ["O", 0.3619, 0.845, 0.887], ["Al", 0.5404, 0.3109, 0.5547], ["Al", 0.7604, 0.4933, 0.562], ["O", 0.573, 0.1641, 0.7475], ["O", 0.1948, 0.7329, 0.4606], ["Al", 0.3514, 0.2705, 0.9306], ["O", 0.7302, 0.1776, 0.8834], ["O", 0.9923, 0.6843, 0.9577], ["Al", 0.5189, 0.6035, 0.8484], ["Nb", 0.6229, 0.1209, 0.9223], ["O", 0.3994, 0.3024, 0.7429], ["O", 0.0446, 0.2663, 0.6224], ["Al", 0.9962, 0.9121, 0.6254], ["Al", 0.8314, 0.2801, 0.5187], ["O", 0.2201, 0.5588, 0.6109], ["Nb", 0.0782, 0.826, 0.7871], ["O", 0.9558, 0.1765, 0.7031]]}, "structure_after_r2scan": {"lattice_angstrom": [[10.88, 0.0, 0.0], [0.0, 10.88, 0.0], [0.0, 0.0, 32.571]], "sites_fractional": [["Si", 0.9808, 0.9791, 0.4192], ["Si", 0.2767, 0.2683, 0.4185], ["Si", 0.985, 0.492, 0.4194], ["Si", 0.2557, 0.7778, 0.4158], ["Si", 0.4741, 0.9724, 0.4154], ["Si", 0.7828, 0.2751, 0.4226], ["Si", 0.479, 0.4731, 0.4135], ["Si", 0.7691, 0.779, 0.4175], ["Si", 0.1273, 0.3767, 0.3791], ["Si", 0.3771, 0.1263, 0.376], ["Si", 0.1203, 0.8819, 0.3737], ["Si", 0.3699, 0.6269, 0.3777], ["Si", 0.6307, 0.368, 0.3775], ["Si", 0.8779, 0.1286, 0.3789], ["Si", 0.6248, 0.8764, 0.3752], ["Si", 0.8766, 0.6319, 0.3779], ["Si", 0.0026, 0.2507, 0.3356], ["Si", 0.2503, 0.0038, 0.3336], ["Si", 0.0006, 0.7504, 0.3336], ["Si", 0.2481, 0.5009, 0.3349], ["Si", 0.5041, 0.2486, 0.3341], ["Si", 0.7513, 0.0057, 0.335], ["Si", 0.4993, 0.7475, 0.3346], ["Si", 0.7511, 0.5012, 0.3357], ["Si", 0.125, 0.125, 0.2923], ["Si", 0.375, 0.375, 0.2923], ["Si", 0.125, 0.625, 0.2923], ["Si", 0.375, 0.875, 0.2923], ["Si", 0.625, 0.125, 0.2923], ["Si", 0.875, 0.375, 0.2923], ["Si", 0.625, 0.625, 0.2923], ["Si", 0.875, 0.875, 0.2923], ["Si", 0.0, 0.0, 0.2505], ["Si", 0.25, 0.25, 0.2505], ["Si", 0.0, 0.5, 0.2505], ["Si", 0.25, 0.75, 0.2505], ["Si", 0.5, 0.0, 0.2505], ["Si", 0.75, 0.25, 0.2505], ["Si", 0.5, 0.5, 0.2505], ["Si", 0.75, 0.75, 0.2505], ["Si", 0.125, 0.375, 0.2088], ["Si", 0.375, 0.125, 0.2088], ["Si", 0.125, 0.875, 0.2088], ["Si", 0.375, 0.625, 0.2088], ["Si", 0.625, 0.375, 0.2088], ["Si", 0.875, 0.125, 0.2088], ["Si", 0.625, 0.875, 0.2088], ["Si", 0.875, 0.625, 0.2088], ["Si", 0.0, 0.25, 0.167], ["Si", 0.25, 0.0, 0.167], ["Si", 0.0, 0.75, 0.167], ["Si", 0.25, 0.5, 0.167], ["Si", 0.5, 0.25, 0.167], ["Si", 0.75, 0.0, 0.167], ["Si", 0.5, 0.75, 0.167], ["Si", 0.75, 0.5, 0.167], ["Si", 0.125, 0.125, 0.1253], ["Si", 0.375, 0.375, 0.1253], ["Si", 0.125, 0.625, 0.1253], ["Si", 0.375, 0.875, 0.1253], ["Si", 0.625, 0.125, 0.1253], ["Si", 0.875, 0.375, 0.1253], ["Si", 0.625, 0.625, 0.1253], ["Si", 0.875, 0.875, 0.1253], ["Si", 0.0027, 0.9937, 0.0833], ["Si", 0.2536, 0.2457, 0.0845], ["Si", 0.0038, 0.5001, 0.0842], ["Si", 0.2461, 0.7526, 0.079], ["Si", 0.4945, 0.0041, 0.0828], ["Si", 0.7479, 0.2484, 0.0834], ["Si", 0.5006, 0.5049, 0.0821], ["Si", 0.7492, 0.7466, 0.0836], ["Si", 0.1313, 0.3727, 0.044], ["Si", 0.3563, 0.1146, 0.0387], ["Si", 0.121, 0.8823, 0.0345], ["Si", 0.3779, 0.625, 0.0364], ["Si", 0.628, 0.3786, 0.0408], ["Si", 0.8722, 0.1175, 0.0436], ["Si", 0.6237, 0.8778, 0.0438], ["Si", 0.875, 0.6169, 0.0423], ["Si", 0.9991, 0.2472, 0.0069], ["Si", 0.1971, 0.0435, 0.9826], ["Si", 0.9711, 0.7598, 0.9988], ["Si", 0.2729, 0.4654, 0.9983], ["Si", 0.4831, 0.2582, 0.0071], ["Si", 0.7715, 0.9723, 0.0012], ["Si", 0.5027, 0.767, 0.9984], ["Si", 0.7924, 0.4573, 0.9999], ["O", 0.4097, 0.7142, 0.5854], ["O", 0.7627, 0.5193, 0.9528], ["O", 0.9582, 0.8096, 0.8287], ["Al", 0.268, 0.4508, 0.8093], ["Al", 0.4453, 0.1868, 0.7827], ["O", 0.0918, 0.1584, 0.9781], ["Al", 0.1094, 0.5218, 0.7335], ["O", 0.8186, 0.333, 0.8179], ["O", 0.3093, 0.9237, 0.6203], ["O", 0.5509, 0.2279, 0.6043], ["Al", 0.5891, 0.7504, 0.7751], ["Nb", 0.3565, 0.6692, 0.7118], ["Al", 0.7068, 0.964, 0.6003], ["O", 0.8763, 0.1579, 0.5542], ["O", 0.366, 0.2757, 0.6655], ["O", 0.8357, 0.3279, 0.6635], ["Al", 0.735, 0.1878, 0.8249], ["O", 0.1152, 0.4434, 0.8314], ["O", 0.3534, 0.5821, 0.836], ["O", 0.8669, 0.8647, 0.9874], ["O", 0.5246, 0.6397, 0.7388], ["O", 0.1464, 0.116, 0.5393], ["O", 0.7499, 0.7885, 0.7797], ["O", 0.5351, 0.0153, 0.4601], ["Nb", 0.1465, 0.4816, 0.9008], ["O", 0.8336, 0.5881, 0.5952], ["O", 0.4702, 0.1622, 0.5265], ["O", 0.2278, 0.8249, 0.818], ["O", 0.6022, 0.3105, 0.6829], ["O", 0.8733, 0.3963, 0.4298], ["O", 0.4785, 0.2408, 0.8992], ["O", 0.6025, 0.692, 0.9713], ["O", 0.4377, 0.7816, 0.6756], ["O", 0.0361, 0.5357, 0.4675], ["O", 0.5728, 0.2138, 0.8183], ["O", 0.8532, 0.5601, 0.8195], ["Al", 0.0938, 0.6817, 0.4965], ["O", 0.5881, 0.4402, 0.8517], ["Al", 0.8201, 0.4937, 0.6405], ["O", 0.2495, 0.3425, 0.899], ["O", 0.6307, 0.9801, 0.5528], ["O", 0.1491, 0.3801, 0.6963], ["O", 0.712, 0.9877, 0.7035], ["O", 0.4043, 0.3784, 0.5714], ["O", 0.3659, 0.875, 0.4295], ["O", 0.3002, 0.1419, 0.6046], ["O", 0.9535, 0.9437, 0.6717], ["Al", 0.6624, 0.6384, 0.927], ["Al", 0.4858, 0.2001, 0.7015], ["O", 0.4174, 0.4978, 0.693], ["Al", 0.5576, 0.9222, 0.6881], ["O", 0.6781, 0.3372, 0.5344], ["O", 0.3667, 0.0498, 0.7925], ["O", 0.4568, 0.0517, 0.6781], ["O", 0.7228, 0.0243, 0.9561], ["Al", 0.0579, 0.0249, 0.7059], ["Al", 0.3102, 0.3749, 0.7074], ["O", 0.0591, 0.943, 0.7521], ["Al", 0.3934, 0.2689, 0.6131], ["O", 0.0312, 0.7319, 0.618], ["O", 0.6576, 0.4366, 0.7612], ["O", 0.3682, 0.3263, 0.8181], ["Al", 0.1056, 0.6026, 0.6415], ["Al", 0.1095, 0.1474, 0.4868], ["O", 0.8885, 0.4188, 0.5333], ["O", 0.5519, 0.5245, 0.4543], ["Al", 0.3676, 0.895, 0.7891], ["Al", 0.0194, 0.1358, 0.5742], ["O", 0.6864, 0.8441, 0.8586], ["O", 0.7156, 0.4064, 0.6086], ["O", 0.2045, 0.5093, 0.9559], ["Al", 0.9088, 0.7158, 0.5762], ["Nb", 0.795, 0.7402, 0.8327], ["Al", 0.6872, 0.2657, 0.6344], ["Al", 0.0259, 0.4172, 0.5064], ["O", 0.9928, 0.4348, 0.7552], ["O", 0.1684, 0.4438, 0.5312], ["O", 0.0708, 0.6688, 0.761], ["O", 0.3178, 0.7907, 0.7486], ["O", 0.3779, 0.3748, 0.4309], ["Al", 0.4936, 0.3085, 0.8517], ["O", 0.8971, 0.3504, 0.9873], ["O", 0.3407, 0.9349, 0.5392], ["Al", 0.9596, 0.435, 0.8072], ["Al", 0.524, 0.8382, 0.872], ["O", 0.7931, 0.6606, 0.8942], ["O", 0.7603, 0.221, 0.4678], ["O", 0.4968, 0.8028, 0.5058], ["Al", 0.3646, 0.7613, 0.5358], ["Nb", 0.006, 0.3055, 0.6692], ["O", 0.2347, 0.2041, 0.4604], ["O", 0.1834, 0.6244, 0.6904], ["Al", 0.8319, 0.0555, 0.6773], ["O", 0.5617, 0.199, 0.9692], ["O", 0.9847, 0.496, 0.6544], ["Nb", 0.2927, 0.5252, 0.5575], ["O", 0.7634, 0.0642, 0.7931], ["Al", 0.8976, 0.5852, 0.9272], ["O", 0.5887, 0.8925, 0.6321], ["Al", 0.3109, 0.0568, 0.6527], ["Nb", 0.5817, 0.6472, 0.4931], ["Al", 0.2787, 0.7227, 0.8584], ["O", 0.5172, 0.9807, 0.902], ["O", 0.3156, 0.1033, 0.9457], ["O", 0.5532, 0.8884, 0.7447], ["O", 0.002, 0.2668, 0.4915], ["O", 0.3718, 0.3477, 0.9786], ["Nb", 0.5978, 0.4777, 0.7112], ["O", 0.8441, 0.866, 0.5964], ["Nb", 0.5013, 0.9993, 0.5163], ["Al", 0.2377, 0.0168, 0.5747], ["O", 0.2174, 0.6867, 0.534], ["Al", 0.4363, 0.8228, 0.6219], ["O", 0.7533, 0.1014, 0.632], ["O", 0.1924, 0.0704, 0.6863], ["O", 0.6763, 0.5938, 0.5347], ["O", 0.1641, 0.6431, 0.8828], ["Al", 0.6641, 0.0171, 0.7556], ["O", 0.0782, 0.9941, 0.5969], ["O", 0.9808, 0.4618, 0.9069], ["O", 0.2607, 0.493, 0.7555], ["O", 0.4813, 0.8093, 0.8168], ["O", 0.5421, 0.6721, 0.8908], ["O", 0.9705, 0.7118, 0.5282], ["O", 0.0452, 0.0248, 0.4607], ["O", 0.7171, 0.5493, 0.6805], ["O", 0.1902, 0.9285, 0.9498], ["Al", 0.3444, 0.9319, 0.9316], ["O", 0.7, 0.7279, 0.459], ["O", 0.4185, 0.5871, 0.5197], ["O", 0.631, 0.6261, 0.8128], ["O", 0.4269, 0.8635, 0.9712], ["Al", 0.7139, 0.4677, 0.8126], ["O", 0.8753, 0.8764, 0.4319], ["O", 0.3593, 0.8297, 0.8874], ["Al", 0.5399, 0.2859, 0.5522], ["Al", 0.7559, 0.4708, 0.5595], ["O", 0.5623, 0.1371, 0.7448], ["O", 0.177, 0.7412, 0.456], ["Al", 0.3459, 0.2537, 0.9301], ["O", 0.7213, 0.1624, 0.88], ["O", 0.9879, 0.6793, 0.9568], ["Al", 0.5138, 0.5837, 0.8472], ["Nb", 0.617, 0.1108, 0.9209], ["O", 0.3905, 0.2759, 0.7397], ["O", 0.0421, 0.2388, 0.6198], ["Al", 0.9893, 0.8877, 0.623], ["Al", 0.8308, 0.2621, 0.5152], ["O", 0.2183, 0.5408, 0.6092], ["Nb", 0.0772, 0.813, 0.7874], ["O", 0.9502, 0.1529, 0.7004]]}, "definitions": "The barrier for holes is the channel's valence edge less the insulator's, and that for electrons is the insulator's conduction edge less the channel's. By our own rule, the glass's valence edge passes over one filled level for every 20 anions, which in oxides usually puts it 0.2 to 0.7 eV under the highest, and with nitrogen can put it further. Its conduction edge passes over up to as many empty levels that are spread over fewer than ten atoms.", "run_times": ["r²SCAN and HSE06 on the channel's crystal in our DFT code (8 atoms): 26 s on 16 vCPUs (Intel Xeon).", "melt, quench and vibrations of the glass with PET-MAD, 6 runs (119 atoms): 934 to 1,156 s each on 4 vCPUs (Intel Xeon).", "r²SCAN relaxation of the glass in our DFT code, 6 runs (119 atoms): 106 to 622 s each on 16 vCPUs (AMD EPYC, Intel Xeon).", "levels of the glass in our DFT code, once with HSE06 and twice with dielectric-dependent PBE0, 6 runs (119 atoms): 239 to 442 s each on 16 vCPUs (AMD EPYC, Intel Xeon).", "melt and quench of the insulator on the channel with PET-MAD, 10 runs (239 atoms): 558 to 2,643 s each on 16 vCPUs (AMD EPYC, Intel Xeon).", "r²SCAN relaxation of the stack in our DFT code, 10 runs (239 atoms): 148 to 268 s each on 16 vCPUs (Intel Xeon)."]}